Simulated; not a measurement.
{"formula": "Na3NiGa2O6", "space_group": "C2/m", "property": "electric field gradients and quadrupole couplings", "method": {"name": "r²SCAN+U (U = 2.4 eV on Ni)", "program": "our DFT code", "known_error": "In our tests on 74 crystals, none a known magnet or with a U, 83 quadrupole couplings lay typically 10% from the measured ones, but small ones can be far off, and in four salts with nearly degenerate d orbitals Fe's Mössbauer splittings were mostly 1.6 to 3 times too large."}, "notes": ["The gradients are for atoms at rest. Vzz is the tensor's principal value of largest size. A coupling is the size of eQVzz/h, for the isotope's tabulated quadrupole moment Q (Stone, IAEA, INDC(NDS)-0833, 2021). A site's number counts its element's sites in the structure's order.", "The gradient at Ni is less sure than the known error says. In our repeats of gradients over 0.3 × 10²¹ V/m² that passed our other checks, our DFT code's and VASP's sizes differed by over a quarter at 17 of 48 sites of Ni and 12 of 44 of Ir, against 4% of all others.", "The gradients are those of the magnetic state, whose order, uneven filling of the orbitals or slight distortion can give a site a gradient or an asymmetry that the structure's symmetry forbids. Where it makes a site's atoms differ, the largest is given. An NQR line leaves out the hyperfine field of that order, which would split it.", "The remaining notes are on the crystal's structure and ground state.", "In our tests on oxides, the gap in r²SCAN with a U missed measured ones by 0.5 eV on average, and was about as often too wide as too narrow.", "r²SCAN+U can choose the wrong magnetic order, or give one to a crystal that really has none."], "caution": "The crystal's structure or ground state is in some doubt; see the notes after the results.", "structure": {"cell": {"a": 5.071, "b": 9.015, "c": 5.528, "beta": 107}, "sites": [["Na", "2a", 0, 0, 0], ["Na", "4g", 0, 0.3353, 0], ["Ni", "2d", 0, 0.5, 0.5], ["Ga", "4h", 0, 0.1699, 0.5], ["O", "4i", 0.2427, 0, 0.6899], ["O", "8j", 0.238, 0.3321, 0.7017]], "relaxed_in": "r²SCAN+U (U = 2.4 eV on Ni)", "starting_structure": "a calculated one from the Alexandria database"}, "values": {"sites": {"Na1": {"Vzz_1e21_V_per_m2": -1.33, "asymmetry": 0.77, "isotope": "23Na", "quadrupole_coupling_size_MHz": 3.34, "highest_NQR_line_MHz": 1.83}, "Na2": {"Vzz_1e21_V_per_m2": -1.42, "asymmetry": 0.04, "isotope": "23Na", "quadrupole_coupling_size_MHz": 3.57, "highest_NQR_line_MHz": 1.79}, "Ni": {"Vzz_1e21_V_per_m2": 8.16, "asymmetry": 0.22, "isotope": "61Ni", "quadrupole_coupling_size_MHz": 32.0, "highest_NQR_line_MHz": 16.1}, "Ga": {"Vzz_1e21_V_per_m2": -4.1, "asymmetry": 0.61, "Vzz_axis": "towards a neighbouring O", "isotope": "69Ga", "quadrupole_coupling_size_MHz": 17.0, "highest_NQR_line_MHz": 8.99}, "O1": {"Vzz_1e21_V_per_m2": 7.42, "asymmetry": 0.45, "isotope": "17O", "quadrupole_coupling_size_MHz": 4.59, "highest_NQR_line_MHz": 1.33}, "O2": {"Vzz_1e21_V_per_m2": -2.81, "asymmetry": 0.17, "isotope": "17O", "quadrupole_coupling_size_MHz": 1.74, "highest_NQR_line_MHz": 0.518}}}, "ground_state": {"method": "r²SCAN+U", "program": "our DFT code", "energy_above_hull_meV_per_atom": 18, "magnetic_order": "antiferromagnetic"}, "notes_on_the_results": {"notes": ["By Löwdin's projections, Ga's p orbital along the axis of Vzz holds 0.46 electrons, and the two across it 0.46 each on average. These counts move charge from anions to cations, so they compare only between sites with like neighbours, and to about 0.03 electron. In our tests an imbalance of under 0.2 electron followed the gradient poorly.", "The remaining notes are on the crystal's structure and ground state.", "The electrons with a U may settle in several states, and this is the lowest that a search found in this cell."]}, "run_times": {"this_property": ["Our DFT code, r²SCAN+U single point with electric field gradients (24 atoms, 160 k-points, spin-polarised): 61 s on 16 vCPUs (Intel Xeon).", "Our DFT code, r²SCAN+U single point (24 atoms, 160 k-points, spin-polarised): 34 s on 16 vCPUs (AMD EPYC).", "Together these used 25 vCPU-minutes."]}}